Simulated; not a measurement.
{"formula": "Sr3In2P4", "space_group": "C2/c", "property": "band gap under pressure", "method": {"name": "r²SCAN+rVV10, from cells of slightly less and more volume with the shape and atoms relaxed, at 0 K", "program": "dft", "known_error": "In our tests of r²SCAN on nine mostly stiff crystals without moments, the gap's dE/d ln V was on average 1.0 eV from the measured one and its dE/dP 7 meV per GPa, though a soft crystal's error per GPa can be many times that."}, "notes": ["The remaining notes are on the crystal's structure and ground state.", "The gap in r²SCAN+rVV10 is typically 20 to 30% too narrow, by our tests."], "caution": "Some of these results are doubtful; see the notes after them.", "values": {"gap_slope_with_pressure_meV_per_GPa": -11.9, "gap_slope_with_log_volume_eV": 0.6, "least_direct_gap_slope_with_log_volume_eV": null, "hydrostatic_bulk_modulus_GPa": 50.2}, "structure": {"cell": {"a": 13.418, "b": 10.525, "c": 6.864, "beta": 91.31}, "sites": [["Sr", "4e", 0, 0.0992, 0.25], ["Sr", "8f", 0.1209, 0.3719, 0.9664], ["In", "8f", 0.2024, 0.1233, 0.5933], ["P", "8f", 0.1106, 0.3307, 0.4746], ["P", "8f", 0.1534, 0.0908, 0.9451]], "relaxed_in": "r²SCAN+rVV10", "starting_structure": "a calculated one from the Open Quantum Materials Database"}, "ground_state": {"method": "r²SCAN+rVV10", "program": "dft", "energy_above_hull_meV_per_atom": 16, "band_gap_eV": 1.48, "magnetic_order": "none"}, "notes_on_the_results": {"notes": ["With 2% less and more volume (steps of 0.02 in ln V), and the shape and atoms relaxed, the pressure changes by +1.05 and −0.96 GPa, which is a bulk modulus of 50.2 GPa. Each 1% of volume changes a by 0.26%, b by 0.26% and c by 0.48%, and the angles too.", "The r²SCAN+rVV10 gap changes by −14 meV when squeezed and by +10 meV when stretched, so dE/d ln V is 0.60 eV and dE/dP is −11.9 meV per GPa.", "The least direct gap changes by +2 meV when squeezed and by −19 meV when stretched. Those make no single slope. The squeezed side alone gives a dE/d ln V of −0.11 eV and the stretched side −0.93, and neither counts as a result.", "A slope of under 1 eV in the volume is within the method's error, so even its sign is unsure.", "The remaining notes are on the crystal's structure and ground state.", "The crystal lies 16 meV per atom above another structure of this formula, one from the Materials Project in space group Pnnm."]}, "run_times": {"this_property": ["r²SCAN+rVV10 relaxation in a fixed cell, 7 runs (18 atoms, 90 k-points): from 19 s (1 step) to 53 s (4 steps) on 16 vCPUs (Intel Xeon), summing to 3.9 min.", "r²SCAN+rVV10 single point with band energies, 3 runs (18 atoms, 24 k-points, bands at 30 k-points): 9 to 10 s each on 16 vCPUs (Intel Xeon), summing to 28 s.", "Together these used 70 vCPU-minutes."]}}